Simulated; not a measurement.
{"series": "PH3*, on the clean faces of conductors", "what_changes": "the face", "about": "These values are gathered from the members' own records, and the series may have further members that aren't given here. A pair of members is compared in the methods that have both. The methods disagree on it if two put it in opposite orders, each by more than any stated margin, and it's otherwise too close to tell if one is within that margin. Signs are counted likewise. A percentage is null where the mean size is within the margin. Agreement between methods doesn't show that they're right.", "quantities": [{"quantity": "the energy of PH3(g) → PH3*, in eV", "methods_and_checks": ["Plane-wave PAW DFT. rev-vdW-DF2 made the structures and vibrations, from starts that learned potentials proposed, and r²SCAN+rVV10, optB88-vdW and RPBE are single points on those structures. optB88-vdW is close kin to rev-vdW-DF2, so their agreement shows little, and RPBE has no dispersion, so it binds large fragments too weakly. A star marks what is adsorbed. Each fragment is alone in its cell on a clean face, where a film that grows is crowded and rough. Energies are electronic, with no zero-point energy unless they say so. Against 9 binding energies of H, O and small molecules on Ru, Rh and Ir, derived from measurements, the mean absolute error was 0.33 eV (29% of the mean size) in rev-vdW-DF2, 0.49 (43%) in r²SCAN+rVV10, 0.33 (29%) in optB88-vdW and 0.29 (25%) in RPBE. In rev-vdW-DF2, all of them were too strong. RPBE's error is mostly that of NH₃ and two alkanes, which it binds too weakly or not at all. In rev-vdW-DF2, 7 differences between them of over 0.2 eV (0.61 on average) were 25% off, and 100% had the right sign. So rev-vdW-DF2 missed our pass mark (0.2 eV and 25%, with differences under 50% off and 85% right in sign). Trends between faces are barely tested. No measured case had a halogen, a precursor or a large ligand, or was on Mo or a compound."], "members": [{"member": "Co(0001)", "note": "In DFT 3 of its 4 starts didn't stay whole, and the lowest of those became PH* + 2 H*, so this minimum may be a high and short-lived one, whose energy is no guide to how strongly the face binds it.", "rev-vdW-DF2": -1.33, "r²SCAN+rVV10": -1.43, "optB88-vdW": -1.31, "RPBE": -0.76}, {"member": "CoAl(110)", "rev-vdW-DF2": -1.68, "r²SCAN+rVV10": -1.93, "optB88-vdW": -1.62, "RPBE": -1.16}, {"member": "CoSi(100)", "rev-vdW-DF2": -1.66, "r²SCAN+rVV10": -1.85, "optB88-vdW": -1.63, "RPBE": -1.15}, {"member": "CoSi₂(110)", "rev-vdW-DF2": -1.38, "r²SCAN+rVV10": -1.53, "optB88-vdW": -1.38, "RPBE": -0.91}, {"member": "CoSi₂(111)", "rev-vdW-DF2": -1.26, "r²SCAN+rVV10": -1.57, "optB88-vdW": -1.16, "RPBE": -0.74}, {"member": "CsCl-type RuSi(110)", "note": "In DFT 1 of its 3 starts didn't stay whole, and the lowest of those became PH2* + H*, so this minimum may be a high and short-lived one, whose energy is no guide to how strongly the face binds it.", "rev-vdW-DF2": -1.46, "r²SCAN+rVV10": -1.62, "optB88-vdW": -1.41, "RPBE": -0.92}, {"member": "Cu(111)", "rev-vdW-DF2": -0.79, "r²SCAN+rVV10": -1.0, "optB88-vdW": -0.78, "RPBE": -0.26}, {"member": "Ir(111)", "note": "In DFT 1 of its 2 starts didn't stay whole, and the lowest of those became 3 H* + P*, so this minimum may be a high and short-lived one, whose energy is no guide to how strongly the face binds it.", "rev-vdW-DF2": -1.91, "r²SCAN+rVV10": -2.2, "optB88-vdW": -1.88, "RPBE": -1.31}, {"member": "IrAl(110)", "rev-vdW-DF2": -1.79, "r²SCAN+rVV10": -2.08, "optB88-vdW": -1.73, "RPBE": -1.3}, {"member": "IrSi(011)", "rev-vdW-DF2": -1.24, "r²SCAN+rVV10": -1.47, "optB88-vdW": -1.19, "RPBE": -0.66}, {"member": "MnP-type RhSi(011)", "rev-vdW-DF2": -1.12, "r²SCAN+rVV10": -1.24, "optB88-vdW": -1.08, "RPBE": -0.55}, {"member": "Mo₃Si(110)", "rev-vdW-DF2": -1.33, "r²SCAN+rVV10": -1.42, "optB88-vdW": -1.31, "RPBE": -0.82}, {"member": "Mo₅Si₃(110)", "rev-vdW-DF2": -1.4, "r²SCAN+rVV10": -1.56, "optB88-vdW": -1.31, "RPBE": -0.79}, {"member": "NiAl(100)", "rev-vdW-DF2": -0.88, "r²SCAN+rVV10": -0.96, "optB88-vdW": -0.88, "RPBE": -0.47}, {"member": "NiAl(110)", "rev-vdW-DF2": -0.93, "r²SCAN+rVV10": -1.12, "optB88-vdW": -0.89, "RPBE": -0.46}, {"member": "NiSi(010)", "rev-vdW-DF2": -1.03, "r²SCAN+rVV10": -1.16, "optB88-vdW": -1.01, "RPBE": -0.51}, {"member": "NiSi(111)", "rev-vdW-DF2": -0.82, "r²SCAN+rVV10": -0.96, "optB88-vdW": -0.78, "RPBE": -0.32}, {"member": "NiSi₂(111)", "rev-vdW-DF2": -0.39, "r²SCAN+rVV10": -0.54, "optB88-vdW": -0.38, "RPBE": 0.05}, {"member": "Ni₂Al₃(10-11)", "rev-vdW-DF2": -0.73, "r²SCAN+rVV10": -0.78, "optB88-vdW": -0.74, "RPBE": -0.36}, {"member": "PtSi(011)", "rev-vdW-DF2": -0.77, "r²SCAN+rVV10": -1.0, "optB88-vdW": -0.75, "RPBE": -0.32}, {"member": "Rh(100)", "rev-vdW-DF2": -1.76, "r²SCAN+rVV10": -2.01, "optB88-vdW": -1.75, "RPBE": -1.19}, {"member": "Rh(111)", "rev-vdW-DF2": -1.72, "r²SCAN+rVV10": -1.96, "optB88-vdW": -1.7, "RPBE": -1.14}, {"member": "Rh(211)", "rev-vdW-DF2": -1.72, "r²SCAN+rVV10": -1.95, "optB88-vdW": -1.71, "RPBE": -1.17}, {"member": "RhAl(110)", "rev-vdW-DF2": -1.59, "r²SCAN+rVV10": -1.82, "optB88-vdW": -1.53, "RPBE": -1.09}, {"member": "Ru(0001)", "note": "In DFT 1 of its 2 starts didn't stay whole, and the lowest of those became 3 H* + P*, so this minimum may be a high and short-lived one, whose energy is no guide to how strongly the face binds it.", "rev-vdW-DF2": -1.64, "r²SCAN+rVV10": -1.85, "optB88-vdW": -1.61, "RPBE": -1.07}, {"member": "RuAl(100)", "rev-vdW-DF2": -0.71, "r²SCAN+rVV10": -0.79, "optB88-vdW": -0.62, "RPBE": -0.14}, {"member": "RuAl(110)", "note": "In DFT 1 of its 2 starts didn't stay whole, and the lowest of those became PH* + 2 H*, so this minimum may be a high and short-lived one, whose energy is no guide to how strongly the face binds it.", "rev-vdW-DF2": -1.72, "r²SCAN+rVV10": -1.9, "optB88-vdW": -1.68, "RPBE": -1.23}, {"member": "hexagonal MoSi₂(10-11)", "rev-vdW-DF2": -1.01, "r²SCAN+rVV10": -1.13, "optB88-vdW": -0.95, "RPBE": -0.44}, {"member": "tetragonal MoSi₂(110)", "rev-vdW-DF2": -1.55, "r²SCAN+rVV10": -1.63, "optB88-vdW": -1.52, "RPBE": -1.01}, {"member": "tetragonal MoSi₂(112)", "rev-vdW-DF2": -0.61, "r²SCAN+rVV10": -0.75, "optB88-vdW": -0.6, "RPBE": -0.24}, {"member": "β-Mo₂N(001)", "rev-vdW-DF2": -1.27, "r²SCAN+rVV10": -1.37, "optB88-vdW": -1.26, "RPBE": -0.69}, {"member": "δ-Ni₂Si(100)", "rev-vdW-DF2": -1.53, "r²SCAN+rVV10": -1.71, "optB88-vdW": -1.51, "RPBE": -1.08}, {"member": "η₂-CuAl(001)", "rev-vdW-DF2": -0.68, "r²SCAN+rVV10": -0.75, "optB88-vdW": -0.71, "RPBE": -0.27}, {"member": "θ-CuAl₂(001)", "rev-vdW-DF2": -0.52, "r²SCAN+rVV10": -0.59, "optB88-vdW": -0.53, "RPBE": -0.17}, {"member": "θ-CuAl₂(101)", "rev-vdW-DF2": -0.6, "r²SCAN+rVV10": -0.78, "optB88-vdW": -0.57, "RPBE": -0.2}], "agreement": {"margin": 0.05, "all methods but RPBE": {"on_each_member's_sign": {"agree": 35, "disagree": 0}, "on_each_pair's_order": {"agree": 525, "disagree": 4, "too_close_to_tell": 66}}, "all methods": {"on_each_member's_sign": {"agree": 34, "disagree": 0, "too_close_to_tell": 1}, "on_each_pair's_order": {"agree": 511, "disagree": 8, "too_close_to_tell": 76}}, "r²SCAN+rVV10 against rev-vdW-DF2": {"on_each_member's_sign": {"agree": 35, "disagree": 0}, "on_each_pair's_order": {"agree": 538, "disagree": 2, "too_close_to_tell": 55}, "mean_difference": -0.168, "mean_absolute_difference_as_percent_of_the_mean_size": 13.8, "mean_absolute_difference_in_changes_between_members_as_percent_of_their_mean_size": 16.1}, "optB88-vdW against rev-vdW-DF2": {"on_each_member's_sign": {"agree": 35, "disagree": 0}, "on_each_pair's_order": {"agree": 545, "disagree": 0, "too_close_to_tell": 50}, "mean_difference": 0.0303, "mean_absolute_difference_as_percent_of_the_mean_size": 2.7, "mean_absolute_difference_in_changes_between_members_as_percent_of_their_mean_size": 6.4}, "RPBE against rev-vdW-DF2": {"on_each_member's_sign": {"agree": 34, "disagree": 0, "too_close_to_tell": 1}, "on_each_pair's_order": {"agree": 533, "disagree": 3, "too_close_to_tell": 59}, "mean_difference": 0.505, "mean_absolute_difference_as_percent_of_the_mean_size": 41.6, "mean_absolute_difference_in_changes_between_members_as_percent_of_their_mean_size": 15.9}}}]}